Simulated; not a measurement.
{"film": "amorphous Ga–Zn oxide (Ga:Zn = 2:1)", "defect": "one H in an oxygen vacancy", "method": "Plane-wave PAW DFT in VASP 6.6.1, with the potentials In_d, Ga_d_GW, Zn, O and H, at 450 eV, in a periodic amorphous cell of about 72 metal atoms, made self-consistent at the one k-point (¼, ¼, ¼). Each run begins with a rough one in PBEsol, which in a charged cell gives a BRMIX warning, as it starts from neutral atoms. Every run is a single point at a structure that r²SCAN relaxed in our DFT code, in a cell that a learned potential had quenched. A defect's structure is a minimum from a search about one site. It needn't be the lowest there, nor its charge the stable one. The cell has one defect for about 100 O, and a uniform background cancels any charge. Its O are matched to the perfect film's by the least movement, which also names any vacant site, and a distance from the defect is from the nearest of that site and its H. r²SCAN and LAK are meta-GGAs, and HSE06 is a screened hybrid. A shift is a core electron's binding energy, as XPS sees it, less its element's mean in the perfect cell. An initial-state shift has no hole, and is that of the depth of r²SCAN's 1s level, for the metals too. A shift with the hole comes from the cost in total energy of taking an electron from one atom's O 1s, In 3d, Ga 2p or Zn 2p shell and out of the cell, while the valence electrons relax, without spin, and the atoms and the other core electrons are held. That cost less the 1s level's depth is set against its mean over eight O, or two atoms of that metal, drawn at random from the perfect cell, and the difference is added to the initial-state shift. A defect's cell is aligned with the perfect one on the levels of the half of the atoms that lie furthest from the defect. The atoms described are any hydroxyl's O, the nearest metal to any H on metal and, where electrons are trapped, the nearby metal or pair of metals whose spheres gain most s electrons in r²SCAN. Beside an H, those must also match the metals that hold the electrons in our DFT code. If that leaves no O or no metal, the most changed one is added, which is that within 4 Å whose 1s level the defect moves most, up or down. In, Ga and Zn count as bonded to O within 2.65, 2.35 and 2.5 Å, and to H within 2.45, 2.2 and 2.25, and H to O within 1.3. Sites with no such form, which can be most of them, give no value. Two sites that lead to one form count once, and a quantity is over those that have it in all its methods.", "film's_making": "The film is modelled by 8 cubic, periodic and stoichiometric cells of 168 atoms, with no surface and no hydrogen of their own. A learned potential cooled each from a melt, at 10 K/ps from 1,900 to 700 K, at no pressure. r²SCAN relaxed the cells to zero pressure, though a cube keeps a shear stress of about 1 GPa, and aged them: it put a vacancy (neutral, and +2) or a proton at each O, or a hydride beside each metal atom, relaxed, undid that and relaxed again, and kept any form that was over 0.04 eV lower with no O–O or metal–metal bond. A wider search can still find lower ones. A sputtered or ALD film isn't made so, and its structure may differ.", "known_errors": "An initial-state shift can have the wrong sign beside a defect: in our first 450 or so defects, r²SCAN's hole added 0.4 to 1.0 eV at a hydroxyl, and took 0.3 to 1.0 eV from a metal with trapped electrons, 0.2 ± 0.1 from a hydride's metal and 0.1 ± 0.2 from an O beside a vacancy. Beside a charged defect that was alone, with no free carriers, the shifts would be roughly 0.2 eV higher for each positive charge and lower for each negative one, which can be 100% of them, and that isn't added. The few drawn atoms leave the zero of the shifts with a hole unsure by about 0.04 eV, or 8% of a shift of 0.5 eV. In five defects' cells, a cutoff of 600 eV or four k-points moved r²SCAN's shifts by at most 0.01 eV, or 2% of their mean size. Between gases, such shifts were within about 5% of those of PySCF with all electrons, though each metal had only two or three gases. No larger cell was tried, and no second code has repeated a film.", "lab_check": "Against hydroxyls' measured O 1s shifts in eight crystalline hydroxides and oxyhydroxides, r²SCAN's were 14% (0.16 eV) off on average, mostly too small, which passes our bar of 25%. LAK's and HSE06's were 12% off. In amorphous InGaZnO₄, ZnGa₂O₄ and ZnAl₂O₄, seven separations of O 1s from a metal's line, less the same in that metal's own oxide, were 92% (0.23 eV) off in r²SCAN, which misses that bar, though the sources themselves scatter by 0.1 to 0.3 eV. The shifts of metal–metal bonds in GaSe and InSe had the right sign and were 33% too small, but are too few for a test. No shift at a vacancy or a hydride was checked.", "summary_of": "XPS shifts", "density_g/cm³": 5.08, "cells": 8, "the Ga 2p shift of a metal with a share of the trapped electrons at charge −1 (with two electrons trapped on metals), with the hole, in eV": {"values": 40, "how_many_of_those_are_of_a_form_that": {"is of a sort that in HSE06 is almost never as stable as charge +1, except in Ga-rich films with no In": 40, "lies over another that a wider search found at its site": 13, "leaves a lasting rearrangement of the film": 7, "is shallow in r²SCAN, and may ionise in a larger cell": 1}, "mean": {"r²SCAN": -0.58, "LAK": -0.59, "HSE06": -0.63}, "standard_deviation": {"LAK": 0.25, "HSE06": 0.26}, "least": {"r²SCAN": -1.08, "LAK": -1.08, "HSE06": -1.19}, "most": {"r²SCAN": -0.19, "LAK": -0.18, "HSE06": -0.19}, "mean_by_the_atom's_neighbours,_or_for_a_hydroxyl's_H_by_its_O's": {"2 O and 1 H (3 values)": {"r²SCAN": -0.38, "LAK": -0.37, "HSE06": -0.38}, "3 O (32 values)": {"r²SCAN": -0.61, "LAK": -0.62, "HSE06": -0.66}, "3 O and 1 H (3 values)": {"r²SCAN": -0.41, "LAK": -0.42, "HSE06": -0.44}}}, "the Ga 2p shift of the nearest metal to an H on metal at charge +1, with the hole, in eV": {"values": 23, "how_many_of_those_are_of_a_form_that": {"leaves a lasting rearrangement of the film": 5, "lies over another that a wider search found at its site": 1}, "mean": {"r²SCAN": 0.06, "LAK": 0.07, "HSE06": 0.05}, "standard_deviation": {"r²SCAN": 0.34, "LAK": 0.35, "HSE06": 0.37}, "least": {"r²SCAN": -0.98, "LAK": -0.97, "HSE06": -1.06}, "most": {"r²SCAN": 0.63, "LAK": 0.66, "HSE06": 0.67}, "mean_by_the_atom's_neighbours,_or_for_a_hydroxyl's_H_by_its_O's": {"3 O and 1 H (18 values)": {"r²SCAN": 0.13, "LAK": 0.14, "HSE06": 0.13}, "4 O and 1 H (5 values)": {"r²SCAN": -0.2, "LAK": -0.17, "HSE06": -0.22}}}, "the Ga 2p shift of the nearest metal to an H on metal at charge −1 (with two electrons trapped on metals), with the hole, in eV": {"values": 20, "how_many_of_those_are_of_a_form_that": {"is of a sort that in HSE06 is almost never as stable as charge +1, except in Ga-rich films with no In": 20, "lies over another that a wider search found at its site": 5, "is shallow in r²SCAN, and may ionise in a larger cell": 1, "leaves a lasting rearrangement of the film": 3}, "mean": {"r²SCAN": -0.21, "LAK": -0.19, "HSE06": -0.23}, "standard_deviation": {"r²SCAN": 0.36, "LAK": 0.37, "HSE06": 0.39}, "least": {"r²SCAN": -0.83, "LAK": -0.81}, "most": {"r²SCAN": 0.48, "LAK": 0.53, "HSE06": 0.51}, "mean_by_the_atom's_neighbours,_or_for_a_hydroxyl's_H_by_its_O's": {"3 O and 1 H (11 values)": {"r²SCAN": -0.18, "LAK": -0.17, "HSE06": -0.2}, "4 O and 1 H (9 values)": {"r²SCAN": -0.25, "LAK": -0.21, "HSE06": -0.27}}}, "the O 1s shift of the most changed O within 4 Å at charge +1, with the hole, in eV": {"values": 25, "how_many_of_those_are_of_a_form_that": {"leaves a lasting rearrangement of the film": 5, "lies over another that a wider search found at its site": 1}, "mean": {"r²SCAN": 0.23, "LAK": 0.23, "HSE06": 0.23}, "standard_deviation": {"r²SCAN": 0.56, "LAK": 0.57, "HSE06": 0.59}, "most": {"r²SCAN": 1.15, "LAK": 1.19, "HSE06": 1.22}, "mean_by_the_atom's_neighbours,_or_for_a_hydroxyl's_H_by_its_O's": {"Ga2Zn (7 values)": {"r²SCAN": -0.04, "LAK": -0.04, "HSE06": -0.05}, "Ga2Zn2 (3 values)": {"r²SCAN": 0.5, "LAK": 0.49, "HSE06": 0.52}, "Ga3 (8 values)": {"r²SCAN": 0.67, "LAK": 0.69, "HSE06": 0.71}, "GaZn2 (4 values)": {"r²SCAN": -0.21, "LAK": -0.23, "HSE06": -0.23}}}, "the O 1s shift of the most changed O within 4 Å at charge −1 (with two electrons trapped on metals), with the hole, in eV": {"values": 26, "how_many_of_those_are_of_a_form_that": {"is of a sort that in HSE06 is almost never as stable as charge +1, except in Ga-rich films with no In": 26, "lies over another that a wider search found at its site": 9, "leaves a lasting rearrangement of the film": 5, "is shallow in r²SCAN, and may ionise in a larger cell": 1}, "mean": {"r²SCAN": -0.45, "LAK": -0.46, "HSE06": -0.47}, "standard_deviation": {"r²SCAN": 0.4, "LAK": 0.41, "HSE06": 0.42}, "least": {"r²SCAN": -1.25, "LAK": -1.32, "HSE06": -1.31}, "most": {"r²SCAN": 0.58, "LAK": 0.62, "HSE06": 0.64}, "mean_by_the_atom's_neighbours,_or_for_a_hydroxyl's_H_by_its_O's": {"Ga2Zn (11 values)": {"r²SCAN": -0.52, "LAK": -0.54, "HSE06": -0.55}, "Ga2Zn2 (3 values)": {"r²SCAN": -0.33, "LAK": -0.36, "HSE06": -0.35}, "Ga3 (7 values)": {"r²SCAN": -0.06, "LAK": -0.07, "HSE06": -0.06}, "GaZn2 (4 values)": {"LAK": -0.9, "HSE06": -0.91}}}, "the Zn 2p shift of a metal with a share of the trapped electrons at charge −1 (with two electrons trapped on metals), with the hole, in eV": {"values": 11, "how_many_of_those_are_of_a_form_that": {"lies over another that a wider search found at its site": 5, "is of a sort that in HSE06 is almost never as stable as charge +1, except in Ga-rich films with no In": 11, "leaves a lasting rearrangement of the film": 3, "is shallow in r²SCAN, and may ionise in a larger cell": 1}, "mean": {"r²SCAN": -0.1, "LAK": -0.12, "HSE06": -0.16}, "standard_deviation": {"r²SCAN": 0.32, "LAK": 0.34, "HSE06": 0.35}, "least": {"r²SCAN": -0.66, "LAK": -0.67, "HSE06": -0.77}, "most": {"r²SCAN": 0.32, "LAK": 0.3, "HSE06": 0.28}}, "the change from the perfect film in the mean initial-state shift of the O within 4 Å of the defect at charge +1, in eV": {"values": 25, "how_many_of_those_are_of_a_form_that": {"leaves a lasting rearrangement of the film": 5, "lies over another that a wider search found at its site": 1}, "mean": {"r²SCAN": 0.08}, "standard_deviation": {"r²SCAN": 0.15}, "most": {"r²SCAN": 0.32}}, "the change from the perfect film in the mean initial-state shift of the O within 4 Å of the defect at charge −1 (with two electrons trapped on metals), in eV": {"values": 26, "how_many_of_those_are_of_a_form_that": {"is of a sort that in HSE06 is almost never as stable as charge +1, except in Ga-rich films with no In": 26, "lies over another that a wider search found at its site": 9, "leaves a lasting rearrangement of the film": 5, "is shallow in r²SCAN, and may ionise in a larger cell": 1}, "mean": {"r²SCAN": -0.1}, "standard_deviation": {"r²SCAN": 0.11}, "least": {"r²SCAN": -0.25}, "most": {"r²SCAN": 0.19}}, "the change from the perfect film in the number of the cell's O with an initial-state shift of over +0.8 eV at charge +1": {"values": 25, "how_many_of_those_are_of_a_form_that": {"leaves a lasting rearrangement of the film": 5, "lies over another that a wider search found at its site": 1}, "standard_deviation": {"r²SCAN": 1.79}, "least": {"r²SCAN": -3.0}, "most": {"r²SCAN": 3.0}}, "the change from the perfect film in the number of the cell's O with an initial-state shift of over +0.8 eV at charge −1 (with two electrons trapped on metals)": {"values": 26, "how_many_of_those_are_of_a_form_that": {"is of a sort that in HSE06 is almost never as stable as charge +1, except in Ga-rich films with no In": 26, "lies over another that a wider search found at its site": 9, "leaves a lasting rearrangement of the film": 5, "is shallow in r²SCAN, and may ionise in a larger cell": 1}, "mean": {"r²SCAN": -0.88}, "standard_deviation": {"r²SCAN": 1.28}, "least": {"r²SCAN": -3.0}, "most": {"r²SCAN": 1.0}}}